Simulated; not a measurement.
{"formula": "SrMg4In", "space_group": "Pmma", "property": "relaxed structure and formation energy", "method": {"name": "r²SCAN", "program": "dft", "known_error": "On alloys and other crystals with few anions or none in our tests, it missed measured formation enthalpies by 0.05 eV per atom and volumes by 1.5% on average. Its competing phases and elements may have used any of our builds. Put on one zero, their energies agreed within 0.13 meV per atom in nine of ten, but about one magnetic run in fifty ended in another state."}, "notes": ["A learned potential took the relaxation's first steps, and DFT finished it. No distortion of lower symmetry was looked for, except any that an order of spins or orbitals brings, so the crystal may be unstable against one.", "The hull is built from a list of measured and predicted phases of these elements, in the same method. Most of those were relaxed by a learned potential and then loosely by DFT, which in a few left the potential's cell as it was.", "The states at the Fermi level are averaged over about 0.1 eV.", "A label such as Mg1 counts that element's sites, in the structure's order.", "The formation energy is relative to fcc Sr (ferromagnetic in r²SCAN, unlike the real metal; the moments lower that metal by about 8 meV per Sr atom), hcp Mg and tetragonal In.", "Our list of phases has no other structure of this formula, so none was compared."], "values": {"formation_energy_eV_per_atom": -0.148, "energy_above_hull_meV_per_atom": 66, "cohesive_energy_eV_per_atom": 1.99, "band_gap_eV": 0.0, "states_at_fermi_level_per_eV_per_atom": 0.32, "unenhanced_sommerfeld_coefficient_mJ_per_K2_per_mol_of_atoms": 0.75, "density_g_per_cm3": 3.02, "volume_Å3_per_atom": 27.47, "magnetic_order": "none", "dimensions_of_bonding": 3, "is_polar": false, "nearest_neighbours_Å": {"Mg–In": 2.81, "Sr–In": 3.28}, "neighbours": {"Sr": "1 In at 3.28 Å and 12 Mg at 3.57 to 3.90 Å", "Mg1": "2 In at 2.81 Å (180° apart), 8 Mg (4 at 3.20 and 4 at 3.46 Å) and 2 Sr at 3.73 Å", "Mg2": "2 In at 3.19 Å, 8 Mg (4 at 3.20, 2 at 3.26 and 2 at 3.40 Å) and 2 Sr at 3.62 Å [distorted cuboctahedron]", "Mg3": "2 In at 2.96 Å, 6 Mg at 3.26 to 3.46 Å and 4 Sr (2 at 3.57 and 2 at 3.90 Å)", "In": "8 Mg (2 at 2.81, 4 at 2.96 and 2 at 3.19 Å) and 1 Sr at 3.28 Å"}, "lowest_mixture_of_other_formulas": [{"formula": "SrMgIn", "space_group": "P4/nmm", "share_of_atoms": 0.5, "formation_energy_eV_per_atom": -0.428, "structure_is_by_analogy": true}, {"formula": "Mg", "share_of_atoms": 0.5}], "energy_above_that_mixture_meV_per_atom": 66}, "structure": {"cell": {"a": 8.55, "b": 4.722, "c": 8.166}, "sites": [["Sr", "2e", 0.25, 0, 0.3747], ["Mg", "2a", 0, 0, 0], ["Mg", "2f", 0.25, 0.5, 0.0388], ["Mg", "4j", 0.0561, 0.5, 0.6958], ["In", "2e", 0.25, 0, 0.7765]], "relaxed_in": "r²SCAN", "before_relaxation": {"source": "a calculated one from the Alexandria database", "space_group": "Pmma", "cell": {"a": 8.771, "b": 4.692, "c": 8.111}, "sites": [["Sr", "2e", 0.25, 0, 0.3742], ["Mg", "2a", 0, 0, 0], ["Mg", "2f", 0.25, 0.5, 0.0436], ["Mg", "4j", 0.0535, 0.5, 0.6948], ["In", "2e", 0.25, 0, 0.7804]]}}, "notes_on_the_results": {"notes": ["No moments survive from a start with parallel spins."]}, "run_times": {"relaxation_and_ground_state": ["The learned potential PET-MAD, first guess at the structure, which DFT may not use (12 atoms): 17 s on 4 vCPUs (AMD EPYC).", "r²SCAN single point, 3 runs (12 atoms): from 10 s (108 k-points, light settings) to 24 s (45 k-points, spin-polarised) on 4 vCPUs (AMD EPYC), summing to 57 s.", "r²SCAN single point (12 atoms, 270 k-points): 12 s on 16 vCPUs (AMD EPYC).", "r²SCAN relaxation, 2 runs (12 atoms): 17 s (270 k-points, 4 steps) and 18 s (128 k-points, 6 steps) on 16 vCPUs (AMD EPYC).", "r²SCAN single point with band energies (12 atoms, 144 k-points, bands at 145 k-points): 13 s on 16 vCPUs (AMD EPYC).", "Together these used 21 vCPU-minutes."]}}